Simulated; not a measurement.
{"formula": "CuVO3", "space_group": "R-3", "property": "point defect", "of": {"defect": "Cu vacancy"}, "method": {"name": "r²SCAN supercell at one k-point, searched from several starting structures in PBEsol, corrected for its size, and set against HSE06's band edges", "program": "VASP 6.6.1, with our DFT code for the band edges and the permittivity, and pydefect 0.10.1 for the correction", "known_error": "This sort of defect wasn't checked systematically, but donors' levels deeper than 0.1 eV were 0.4 eV from measured ones on average, and anion vacancies' 0.6 eV; formation energies were 0.5 eV off for Schottky and Frenkel pairs, nearly all in halides, and a like calculation of neutral oxygen vacancies was 0.8 eV off."}, "notes": ["Charges from +1 to −1 were calculated, in a supercell of 80 atoms whose images lie 9.9 Å apart. There, at one mean-value k-point, away from Γ, VASP relaxed nine defect structures with PBEsol, and then, with r²SCAN, the best at each charge that the defect held. A relaxation stops, often at its first step in the second functional, once it is predicted to gain under 4 meV more in the first or 8 meV in the second, and that gain is counted. One that runs out of steps may have up to 50 meV left. The size correction (after Kumagai and Oba) uses a static permittivity of 17 to 46 by axis.", "The remaining notes are on the crystal's structure and ground state.", "r²SCAN puts Cu's and Ag's filled d levels too high, so such a compound's gap is typically 0.8 to 1.5 eV too narrow, and can close."], "caution": "Some of these results are doubtful; see the notes after them.", "structure": {"cell": {"a": 4.929, "c": 14.059}, "sites": [["Cu", "6c", 0, 0, 0.1415], ["V", "6c", 0, 0, 0.3552], ["O", "18f", 0.0078, 0.37, 0.9237]], "relaxed_in": "r²SCAN", "starting_structure": "a calculated one from the Materials Project"}, "values": {"host_band_gap_eV": 1.45, "stable_charges": [0, -1], "transition_levels": [{"charges": "0/-1", "above_valence_band_eV": 0.04, "below_conduction_band_eV": 1.41, "kind": "shallow acceptor"}], "formation_energy_with_fermi_level_at_valence_band_top_eV": {"0": 1.1, "-1": 1.14}, "formation_energy_with_fermi_level_in_mid_gap_eV": 0.42, "growth_for_these_energies": {"favours_the_defect": "most", "chemical_potentials_from_elements_at_0_K_eV": {"Cu": -0.05}, "in_equilibrium_with": ["solid V₆O₁₃ from the Materials Project", "solid Cu₂V₂O₇ from the Materials Project"]}, "opposite_growth": {"chemical_potentials_from_elements_at_0_K_eV": {"Cu": 0.0}, "in_equilibrium_with": ["elemental Cu"], "adds_to_formation_energy_eV": 0.05}}, "ground_state": {"method": "r²SCAN", "program": "our DFT code", "energy_above_hull_meV_per_atom": 0, "magnetic_order": "none"}, "notes_on_the_results": {"notes": ["Aligned by the mean electrostatic potential, HSE06's valence-band top lies 0.66 eV below r²SCAN's, and its conduction-band bottom 0.09 eV above r²SCAN's, whose gap is 0.71 eV with the supercell's settings. Unless it is said below, a deep level stays put while those edges move, so its depth changes by that edge's shift.", "The level (0/−1) is shallow: no deeper state of its hole was found by a search that began in PBEsol, and a hydrogen-like model with a calculated band mass of 3.3 free-electron masses binds it by roughly 0.041 eV.", "At a charge of −1, its 6 nearest O (at first 2.02 to 2.24 Å away) move about 0.1 Å outwards.", "With the Fermi level at the valence-band top, the formation energy is 3.53 eV at a charge of +1. By these runs that charge is never stable, and in a larger cell the defect may not keep it.", "O₂ is taken as no richer than at 1000 K and 1 bar, and all else is at 0 K. With the Fermi level less than 0.31 eV below the conduction-band bottom its energy is below zero, so it would form until it had pushed the Fermi level back."]}, "run_times": {"this_property": ["Our DFT code, r²SCAN single point (10 atoms, 98 k-points): 5 s on 4 vCPUs (AMD EPYC).", "Our DFT code, HSE06 single point with band energies (10 atoms, 196 k-points, bands at 6 k-points): 85 s on 16 vCPUs (AMD EPYC).", "Our DFT code, r²SCAN single point with band energies (10 atoms, 200 k-points, bands at 4 k-points): 5 s on 4 vCPUs (AMD EPYC).", "Our DFT code, r²SCAN DFPT Γ-point phonons, permittivity and Born charges with their ground state (10 atoms, 432 k-points, further k-points of its own for the field's response): 3.4 min on 4 vCPUs (Intel Xeon Platinum 8259CL).", "pydefect, finite-size charge corrections, 7 runs: 2 to 3 s each on 4 vCPUs, summing to 16 s.", "Its runs, timed or not, include those on the perfect crystal, and any on an element, but not those behind its hull of competing phases."]}}